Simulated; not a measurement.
{"formula": "CsTaB2O6", "space_group": "Pmn2_1", "property": "point defect", "of": {"defect": "interstitial O"}, "method": {"name": "HSE06 supercell at one k-point, with the atoms held where r²SCAN left them after a search in PBEsol, and corrected for its size", "program": "VASP 6.6.1, with our DFT code for the band gap and the permittivities, and pydefect 0.10.1 for the correction"}, "notes": ["Charges from +2 to −2 were calculated, in a supercell of 80 atoms whose images lie 10.9 Å apart. There, at one mean-value k-point, away from Γ, VASP relaxed 17 defect structures with PBEsol, and then, with r²SCAN, the best at each charge that the defect held. A relaxation stops, often at its first step in the second functional, once it is predicted to gain under 4 meV more in the first or 8 meV in the second, and that gain is counted. One that runs out of steps may have up to 50 meV left. The size correction (after Kumagai and Oba) uses a static permittivity of 10 to 22 by axis.", "Each charge's spin was chosen at a k-point that splits degenerate levels, and in PBEsol unless another came close there, so a higher one may be the true one. Only its likeliest places were calculated, so a lower one may have been missed. Only the nearest neighbours are listed, so longer bonds may be left out.", "The remaining notes are on the crystal's structure and ground state.", "In a wide-gap oxide of Ti, V, Nb, Ta, Mo or W, the gap in r²SCAN is typically 0 to 15% below the measured edge of absorption, by our tests."], "caution": "Some of these results are doubtful; see the notes after them.", "structure": {"cell": {"a": 7.606, "b": 3.91, "c": 9.834}, "sites": [["Cs", "2a", 0, -0.0164, 0], ["Ta", "2a", 0, 0.5592, 0.3852], ["B", "4b", 0.1626, 0.4938, 0.6741], ["O", "2a", 0, 0.0382, 0.3827], ["O", "2a", 0, 0.4806, 0.7402], ["O", "4b", 0.1756, 0.5334, 0.5378], ["O", "4b", 0.1914, 0.5368, 0.2517]], "relaxed_in": "r²SCAN", "starting_structure": "a measured one from the Crystallography Open Database"}, "values": {"host_band_gap_eV": 4.94, "stable_charges": [2, 1, 0, -2], "transition_levels": [{"charges": "+2/+1", "above_valence_band_eV": 0.46, "below_conduction_band_eV": 4.48}, {"charges": "+1/0", "above_valence_band_eV": 1.47, "below_conduction_band_eV": 3.46}, {"charges": "0/-2", "above_valence_band_eV": 2.17, "below_conduction_band_eV": 2.77}]}, "ground_state": {"method": "r²SCAN", "program": "our DFT code", "energy_above_hull_meV_per_atom": 0, "magnetic_order": "none"}, "notes_on_the_results": {"notes": ["VASP then ran HSE06 on five of the defect's structures and on the perfect cell, with the atoms held. Those are the states that were stable in r²SCAN or might become so, and the hybrid hasn't tested any other charge. The valence-band top is the perfect cell's highest level, moved by r²SCAN's step from its k-point to the true top, and the gap of 4.9 eV is HSE06's by our DFT code. These values leave out spin–orbit coupling, which narrows the ground state's gap by 0.05 eV.", "As the Fermi level rises through the gap, the defect's charge goes from +2 to +1, then 0, then −2. (+2/+1) lies 0.46 eV above the valence-band top and 4.48 eV below the conduction-band bottom. (+1/0) lies 1.47 eV above the valence-band top and 3.46 eV below the conduction-band bottom. (0/−2) lies 2.17 eV above the valence-band top and 2.77 eV below the conduction-band bottom. It takes more than one electron at once (negative U), and there the charge −1 lies 0.41 eV higher.", "Counting from the valence-band top, the study from r²SCAN's energies, in the same gap, has (+2/+1) at 0.63 eV; (+1/0) at 1.51 eV; (0/−2) at 2.10 eV.", "At a charge of −2, it has 2 B at 1.42 Å. At a charge of 0, it has 1 O at 1.49 Å, and one O atom has moved 0.8 Å away from it. At a charge of +1, with one unpaired electron and 96% of the atoms' spin on two O, it has 1 O at 1.33 Å, and 2 O atoms have moved 0.7 to 0.9 Å off their sites. At a charge of +2, with two unpaired electrons and 90% of the atoms' spin on two O, it has 1 O at 1.24 Å, and 2 O atoms have moved 0.7 to 0.8 Å off their sites.", "At a charge of +2, HSE06 leaves a force of 1.6 eV/Å, net of any in the perfect cell, on an atom, so that state might gain up to some tenths of an eV by relaxing.", "In the study in r²SCAN, the last hole at a charge of +2 is bound hardly more deeply, if at all, than one that traps itself in the perfect crystal, which gains 1.06 eV with its self-interaction avoided. So it may belong or pass to the host, and that charge may not be stable. In such a compound of Ta, HSE06's gap may be too wide as well as too narrow, and the levels' depths err with it."], "on_the_method": {"known_error": "This sort of defect wasn't checked systematically, but donors' levels deeper than 0.1 eV were 0.3 eV from measured ones on average, and anion vacancies' 0.5 eV."}}, "run_times": {"this_property": ["Our DFT code, r²SCAN single point (20 atoms, 36 k-points): 14 s on 4 vCPUs (AMD EPYC).", "Our DFT code, HSE06 single point with band energies (20 atoms, 20 k-points, bands at 3 k-points): 68 s on 16 vCPUs (AMD EPYC).", "Our DFT code, r²SCAN single point with band energies (20 atoms, 72 k-points, bands at 4 k-points): 21 s on 4 vCPUs (AMD EPYC).", "Our DFT code, r²SCAN DFPT Γ-point phonons, permittivity and Born charges with their ground state (20 atoms, 36 k-points, further k-points of its own for the field's response): 64 s on 16 vCPUs (AMD EPYC).", "pydefect, finite-size charge corrections, 20 runs: 2 to 3 s each on 4 vCPUs, summing to 50 s.", "Its runs, timed or not, include those on the perfect crystal, and the semilocal search for the defect's structures."]}}